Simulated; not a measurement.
{"series": "Al(C2H5)2* + CuCl* → Al(C2H5)2Cl* + Cu*, on the clean faces of conductors", "what_changes": "the face", "about": "These values are gathered from the members' own records, and the series may have further members that aren't given here. A pair of members is compared in the methods that have both. The methods disagree on it if two put it in opposite orders, each by more than any stated margin, and it's otherwise too close to tell if one is within that margin. Signs are counted likewise. A percentage is null where the mean size is within the margin. Agreement between methods doesn't show that they're right.", "quantities": [{"quantity": "the reaction's energy, in eV", "methods_and_checks": ["Plane-wave PAW DFT. rev-vdW-DF2 made the structures and vibrations, from starts that learned potentials proposed, and r²SCAN+rVV10, optB88-vdW and RPBE are single points on those structures. optB88-vdW is close kin to rev-vdW-DF2, so their agreement shows little, and RPBE has no dispersion, so it binds large fragments too weakly. A star marks what is adsorbed. Each fragment is alone in its cell on a clean face, where a film that grows is crowded and rough. Energies are electronic, with no zero-point energy unless they say so. Against 9 binding energies of H, O and small molecules on Ru, Rh and Ir, derived from measurements, the mean absolute error was 0.33 eV (29% of the mean size) in rev-vdW-DF2, 0.49 (43%) in r²SCAN+rVV10, 0.33 (29%) in optB88-vdW and 0.29 (25%) in RPBE. In rev-vdW-DF2, all of them were too strong. RPBE's error is mostly that of NH₃ and two alkanes, which it binds too weakly or not at all. In rev-vdW-DF2, 7 differences between them of over 0.2 eV (0.61 on average) were 25% off, and 100% had the right sign. So rev-vdW-DF2 missed our pass mark (0.2 eV and 25%, with differences under 50% off and 85% right in sign). Trends between faces are barely tested. No measured case had a halogen, a precursor or a large ligand, or was on Mo or a compound. In all 26 whole reactions that were checked against tabulated enthalpies (of metal halides, carbonyls and RuO₄), all four methods put the way from the gaseous precursor to the film too far uphill, by a mean 1.6 to 1.9 eV a molecule (47% to 57% of the mean size). Their spread doesn't show this error, and how it's shared among the steps is unknown."], "members": [{"member": "η₂-CuAl(001)", "rev-vdW-DF2": 0.05, "r²SCAN+rVV10": 0.15, "optB88-vdW": -0.01, "RPBE": 0.05}, {"member": "θ-CuAl₂(001)", "note": "Cu* moves distant atoms of the slab by up to 0.63 Å, so its energy may include a change of the face itself.", "rev-vdW-DF2": -0.3, "r²SCAN+rVV10": -0.36, "RPBE": -0.24}, {"member": "θ-CuAl₂(101)", "rev-vdW-DF2": -0.32, "r²SCAN+rVV10": -0.33, "optB88-vdW": -0.35, "RPBE": -0.25}]}, {"quantity": "the barrier, as the rise from the reactants to the highest of them, the top and the products, in eV", "methods_and_checks": ["Plane-wave PAW DFT. rev-vdW-DF2 made the structures and vibrations, from starts that learned potentials proposed, and r²SCAN+rVV10, optB88-vdW and RPBE are single points on those structures. optB88-vdW is close kin to rev-vdW-DF2, so their agreement shows little, and RPBE has no dispersion, so it binds large fragments too weakly. A star marks what is adsorbed. Each fragment is alone in its cell on a clean face, where a film that grows is crowded and rough. Energies are electronic, with no zero-point energy unless they say so. Against 15 barriers of small molecules on Ru, Rh, Ir and NiAl, derived from measurements (three are those of functionals that match molecular beams, one of them RPBE), the mean absolute error was 0.41 eV (46% of the mean size) in rev-vdW-DF2, 0.50 (55%) in r²SCAN+rVV10, 0.35 (39%) in optB88-vdW and 0.16 (18%) in RPBE. On average rev-vdW-DF2 put the 7 from the gas 0.56 eV (77%) too low, the 5 splittings on the surface 0.29 eV (31%) too low and the 3 recombinations 0.28 eV (22%) too high. In rev-vdW-DF2, 29 differences between them of over 0.2 eV (0.87 on average) were 58% off, and 86% had the right sign. So rev-vdW-DF2 missed our pass mark (0.2 eV and 25%, with differences under 50% off and 85% right in sign). RPBE met it. Trends between faces are barely tested. No measured case had a halogen, a precursor or a large ligand, or was on Mo or a silicide. In all 26 whole reactions that were checked against tabulated enthalpies (of metal halides, carbonyls and RuO₄), all four methods put the way from the gaseous precursor to the film too far uphill, by a mean 1.6 to 1.9 eV a molecule (47% to 57% of the mean size). Their spread doesn't show this error, and how it's shared among the steps is unknown."], "members": [{"member": "η₂-CuAl(001)", "note": "On the lowest proposed path DFT couldn't converge this step's saddle, so the barrier is only an estimate, which may be too high or too low. ", "rev-vdW-DF2": 0.58, "r²SCAN+rVV10": 0.72, "optB88-vdW": 0.51, "RPBE": 0.65}, {"member": "θ-CuAl₂(001)", "note": "Cu* moves distant atoms of the slab by up to 0.63 Å, so its energy may include a change of the face itself.", "r²SCAN+rVV10": 0.61, "optB88-vdW": 0.4, "RPBE": 0.5}, {"member": "θ-CuAl₂(101)", "rev-vdW-DF2": 0.0, "r²SCAN+rVV10": 0.01, "optB88-vdW": 0.0, "RPBE": 0.08}]}]}